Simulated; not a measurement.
{"series": "Core levels after a step on several surfaces: HfCp(NMe₂)₃ dissociates at its bond to NMe₂", "what_changes": "the surface", "about": "These values are gathered from the members' own records, and the series may have further members that aren't given here. A pair of members is compared in the methods that have both. The methods disagree on it if two put it in opposite orders, each by more than any stated margin, and it's otherwise too close to tell if one is within that margin. Signs are counted likewise. A percentage is null where the mean size is within the margin. Agreement between methods doesn't show that they're right.", "quantities": [{"quantity": "Hf 4f7/2 binding energy from the clean face's vacuum level, in eV", "methods_and_checks": ["Plane-wave PAW DFT in VASP 6.6.1, as the difference of total energies with and without a core hole, corrected on a surface for the hole's periodic images. Each functional takes the same structure, which r²SCAN+rVV10 in our DFT code relaxed, mostly from a learned potential's proposal. Each element's binding energies are tied to one measured line, so the functionals' agreement on their size shows little, and it's their changes between members that test them. The runs have a frozen core, and on our test molecules r²SCAN's 2p shifts of Al, Si, P and S were on average 6 to 7% larger than all-electron PySCF's, by up to 0.6 eV, and some metals' were off by as large a share or more. A small shift whose initial- and final-state parts nearly cancel can be off by a larger one. A member with unlike atoms of an element gives the sort that its note names. Unless the quantity names an element, that atom can be of another element from one member to the next, as the one that binds comes first. Outside metals each face has its own zero, its vacuum level, so a change of binding energy between faces includes that of their potentials, and spectra wouldn't show it as it stands. Members can differ in their site and coverage, and their own records have the known errors."], "members": [{"member": "bare Si(100), with buckled dimers (p(2×2))", "note": "4f7/2 of Hf in C9H17HfN2, bonded to 2 N and 5 C, and to 2 Si of the surface; its own record has a doubt; its sort is unchecked against measurements. Its energy was slow to settle, probably as electrons drifted into a level that the hole pulls down, so every functional's value may include some or all of that transfer.", "HSE06": 21.02, "PBEsol": 20.71}, {"member": "bare monoclinic HfO₂(-111)", "note": "4f7/2 of Hf in C9H17HfN2, bonded to 2 N and 5 C, and to 3 O of the surface; its sort is unchecked against measurements", "r²SCAN": 21.66, "HSE06": 21.6, "PBEsol": 21.36}]}, {"quantity": "N 1s binding energy from the clean face's vacuum level, in eV", "methods_and_checks": ["Plane-wave PAW DFT in VASP 6.6.1, as the difference of total energies with and without a core hole, corrected on a surface for the hole's periodic images. Each functional takes the same structure, which r²SCAN+rVV10 in our DFT code relaxed, mostly from a learned potential's proposal. Each element's binding energies are tied to one measured line, so the functionals' agreement on their size shows little, and it's their changes between members that test them. The runs have a frozen core, and on our test molecules r²SCAN's 2p shifts of Al, Si, P and S were on average 6 to 7% larger than all-electron PySCF's, by up to 0.6 eV, and some metals' were off by as large a share or more. A small shift whose initial- and final-state parts nearly cancel can be off by a larger one. A member with unlike atoms of an element gives the sort that its note names. Unless the quantity names an element, that atom can be of another element from one member to the next, as the one that binds comes first. Outside metals each face has its own zero, its vacuum level, so a change of binding energy between faces includes that of their potentials, and spectra wouldn't show it as it stands. Members can differ in their site and coverage, and their own records have the known errors."], "members": [{"member": "bare Si(100), with buckled dimers (p(2×2))", "note": "1s of N in C9H17HfN2, bonded to 2 C and Hf, and to Si of the surface; its own record has a doubt; its sort is unchecked against measurements", "r²SCAN": 404.46, "HSE06": 404.51, "PBEsol": 404.51}, {"member": "bare monoclinic HfO₂(-111)", "note": "1s of N in C2H6N, bonded to 2 C, and to Hf of the surface; its sort is unchecked against measurements", "r²SCAN": 402.13, "HSE06": 402.13, "PBEsol": 402.34}], "agreement": {"margin": 0.1, "all methods": {"on_each_member's_sign": {"agree": 2, "disagree": 0}, "on_each_pair's_order": {"agree": 1, "disagree": 0}}, "HSE06 against r²SCAN": {"on_each_member's_sign": {"agree": 2, "disagree": 0}, "on_each_pair's_order": {"agree": 1, "disagree": 0}, "mean_difference": 0.025, "mean_absolute_difference_as_percent_of_the_mean_size": 0.0, "mean_absolute_difference_in_changes_between_members_as_percent_of_their_mean_size": 2.1}, "PBEsol against r²SCAN": {"on_each_member's_sign": {"agree": 2, "disagree": 0}, "on_each_pair's_order": {"agree": 1, "disagree": 0}, "mean_difference": 0.13, "mean_absolute_difference_as_percent_of_the_mean_size": 0.0, "mean_absolute_difference_in_changes_between_members_as_percent_of_their_mean_size": 6.9}}}, {"quantity": "C 1s binding energy from the clean face's vacuum level, in eV", "methods_and_checks": ["Plane-wave PAW DFT in VASP 6.6.1, as the difference of total energies with and without a core hole, corrected on a surface for the hole's periodic images. Each functional takes the same structure, which r²SCAN+rVV10 in our DFT code relaxed, mostly from a learned potential's proposal. Each element's binding energies are tied to one measured line, so the functionals' agreement on their size shows little, and it's their changes between members that test them. The runs have a frozen core, and on our test molecules r²SCAN's 2p shifts of Al, Si, P and S were on average 6 to 7% larger than all-electron PySCF's, by up to 0.6 eV, and some metals' were off by as large a share or more. A small shift whose initial- and final-state parts nearly cancel can be off by a larger one. A member with unlike atoms of an element gives the sort that its note names. Unless the quantity names an element, that atom can be of another element from one member to the next, as the one that binds comes first. Outside metals each face has its own zero, its vacuum level, so a change of binding energy between faces includes that of their potentials, and spectra wouldn't show it as it stands. Members can differ in their site and coverage, and their own records have the known errors."], "members": [{"member": "bare Si(100), with buckled dimers (p(2×2))", "note": "1s of C in C9H17HfN2, bonded to 3 H and N; its own record has a doubt; its sort is unchecked against measurements", "r²SCAN": 290.75, "HSE06": 290.76, "PBEsol": 290.6}, {"member": "bare monoclinic HfO₂(-111)", "note": "1s of C in C9H17HfN2, bonded to 3 H and N; its sort is unchecked against measurements", "r²SCAN": 290.76, "HSE06": 290.8, "PBEsol": 290.73}], "agreement": {"margin": 0.1, "all methods": {"on_each_member's_sign": {"agree": 2, "disagree": 0}, "on_each_pair's_order": {"agree": 0, "disagree": 0, "too_close_to_tell": 1}}, "HSE06 against r²SCAN": {"on_each_member's_sign": {"agree": 2, "disagree": 0}, "on_each_pair's_order": {"agree": 0, "disagree": 0, "too_close_to_tell": 1}, "mean_difference": 0.025, "mean_absolute_difference_as_percent_of_the_mean_size": 0.0, "mean_absolute_difference_in_changes_between_members_as_percent_of_their_mean_size": null}, "PBEsol against r²SCAN": {"on_each_member's_sign": {"agree": 2, "disagree": 0}, "on_each_pair's_order": {"agree": 0, "disagree": 0, "too_close_to_tell": 1}, "mean_difference": -0.09, "mean_absolute_difference_as_percent_of_the_mean_size": 0.0, "mean_absolute_difference_in_changes_between_members_as_percent_of_their_mean_size": null}}}, {"quantity": "shift from the substrate's own line, of a surface atom that the species has changed, in eV", "methods_and_checks": ["Plane-wave PAW DFT in VASP 6.6.1, as the difference of total energies with and without a core hole, corrected on a surface for the hole's periodic images. Each functional takes the same structure, which r²SCAN+rVV10 in our DFT code relaxed, mostly from a learned potential's proposal. Each element's binding energies are tied to one measured line, so the functionals' agreement on their size shows little, and it's their changes between members that test them. The runs have a frozen core, and on our test molecules r²SCAN's 2p shifts of Al, Si, P and S were on average 6 to 7% larger than all-electron PySCF's, by up to 0.6 eV, and some metals' were off by as large a share or more. A small shift whose initial- and final-state parts nearly cancel can be off by a larger one. A member with unlike atoms of an element gives the sort that its note names. Unless the quantity names an element, that atom can be of another element from one member to the next, as the one that binds comes first. Outside metals each face has its own zero, its vacuum level, so a change of binding energy between faces includes that of their potentials, and spectra wouldn't show it as it stands. Members can differ in their site and coverage, and their own records have the known errors."], "members": [{"member": "bare Si(100), with buckled dimers (p(2×2))", "note": "2p3/2 of surface Si bonded to 3 Si, and to N of the species; the mean of 1 at 0.26 and 1 at 0.70 in r²SCAN; its own record has a doubt; its sort is unchecked against measurements", "r²SCAN": 0.48, "HSE06": 0.49, "PBEsol": 0.43}, {"member": "bare TiN(100)", "note": "2p3/2 of surface Ti bonded to 5 N, and to N of the species; the mean of 2 at 0.00 and 1 at 0.50 in r²SCAN; its own record has a doubt; its sort is unchecked against measurements", "r²SCAN": 0.17, "RPBE": 0.12, "PBEsol": 0.11}, {"member": "bare monoclinic HfO₂(-111)", "note": "1s of surface O bonded to 2 Hf, and to Hf of the species; its sort is unchecked against measurements", "r²SCAN": -0.28, "HSE06": -0.29, "PBEsol": -0.26}], "agreement": {"margin": 0.1, "all methods": {"on_each_member's_sign": {"agree": 3, "disagree": 0}, "on_each_pair's_order": {"agree": 3, "disagree": 0}}, "PBEsol against r²SCAN": {"on_each_member's_sign": {"agree": 3, "disagree": 0}, "on_each_pair's_order": {"agree": 3, "disagree": 0}, "mean_difference": -0.03, "mean_absolute_difference_as_percent_of_the_mean_size": 14.0, "mean_absolute_difference_in_changes_between_members_as_percent_of_their_mean_size": 10.5}, "HSE06 against r²SCAN": {"on_each_member's_sign": {"agree": 2, "disagree": 0}, "on_each_pair's_order": {"agree": 1, "disagree": 0}, "mean_difference": 0.0, "mean_absolute_difference_as_percent_of_the_mean_size": 2.6, "mean_absolute_difference_in_changes_between_members_as_percent_of_their_mean_size": 2.6}}}]}